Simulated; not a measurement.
{"formula": "Ga3AsTeSe2", "space_group": "Cm", "property": "piezoelectric response", "method": {"name": "r²SCAN+rVV10, from the Berry phases and stresses of strained cells, the Born charges and the vibrations at Γ, at 0 K, with the response to a field in r²SCAN", "program": "dft", "known_error": "In our tests of r²SCAN on three crystals like wurtzite, d₃₃ was 2 to 20% from the measured one, and a soft crystal's coefficients, or those whose electrons' and atoms' parts largely cancel, can be much further off."}, "notes": ["The coefficients are the independent ones of one domain, in Voigt's notation, with x along a and y in the plane of a and b. e is for a held strain, and d for a free crystal. Both change sign in the inverted crystal.", "The values leave out spin–orbit coupling."], "caution": "Some of these results are doubtful; see the notes after them.", "structure": {"cell": {"a": 13.237, "b": 3.976, "c": 6.844, "beta": 98.49}, "sites": [["Ga", "2a", 0, 0, 0], ["Ga", "2a", 0.2351, 0, 0.7787], ["Ga", "2a", 0.4878, 0, 0.5057], ["As", "2a", 0.4241, 0, 0.8233], ["Te", "2a", 0.6863, 0, 0.53], ["Se", "2a", 0.1786, 0, 0.0853], ["Se", "2a", 0.9208, 0, 0.3093]], "relaxed_in": "r²SCAN+rVV10", "starting_structure": "a calculated one, made by putting other elements into a structure from the Materials Project or the Crystallography Open Database and relaxing it with the learned potential PET-OMat"}, "values": {"largest_longitudinal_e_C_per_m2": 0.27, "largest_longitudinal_d_pC_per_N": 3.8, "largest_shear_d_pC_per_N": 6.7, "size_of_hydrostatic_d_pC_per_N": 3.2, "largest_longitudinal_g_mV_m_per_N": 34.8, "largest_thickness_coupling_k2_percent": 0.8, "largest_shear_thickness_coupling_k2_percent": 0.9, "largest_clamped_film_e31f_C_per_m2": 0.17, "largest_harvesting_figure_GPa": 0.28, "e_C_per_m2": {"e11": 0.07, "e12": 0.09, "e13": 0.0, "e15": 0.13, "e24": 0.16, "e26": 0.11, "e31": 0.04, "e32": 0.2, "e33": 0.15, "e35": -0.05}, "d_pC_per_N": {"d11": 1.2, "d12": 0.4, "d13": 0.6, "d15": 6.4, "d24": 3.7, "d26": 5.5, "d31": -0.2, "d32": 1.8, "d33": 0.8, "d35": -2.1}, "elastic_constants_GPa": {"C11": 96.1, "C12": 10.7, "C13": 21.9, "C22": 103, "C23": 30.4, "C33": 91.5, "C44": 36.1, "C55": 23.6, "C66": 16.7, "C15": -9.7, "C25": 3.0, "C35": -13.7, "C46": 5.3}}, "ground_state": {"method": "r²SCAN+rVV10", "program": "dft", "energy_above_hull_meV_per_atom": 27, "magnetic_order": "none"}, "notes_on_the_results": {"notes": ["The longitudinal e is largest in size along (x, y, z) = (0.38, 0.75, 0.54), at +0.27 C/m². Of that, +0.76 comes from the electrons with the atoms held, and −0.49 from the atoms' shifts.", "A plate's most nearly longitudinal thickness vibration has a coupling k² of up to 0.8%, with the plate's normal along (x, y, z) = (0.64, 0.59, 0.49). Along it, the static permittivity with the cell held is 12.1, and the stiffness against stretching is 75 GPa. A shear thickness vibration's k² is up to 0.9%, with the normal along (x, y, z) = (0.99, 0.16, −0.06). Its motion is along (x, y, z) = (0.15, 0.22, 0.96), with an e of 0.15 C/m² in size and a stiffness at zero field of 24.1 GPa. The static permittivity along that normal is 11.3.", "In a film that its substrate holds in the plane, the transverse coefficient e₃₁,f, which is the charge on its faces for a stretch in the plane, is up to 0.17 C/m² in size, with the film's normal along (x, y, z) = (0.19, 0.00, 0.98). With that normal, e₃₁,f is +0.17 C/m² for a stretch along (x, y, z) = (0.00, 1.00, 0.00), against +0.02 for one across that. Of the +0.17, +0.47 comes from the electrons with the atoms held, and −0.30 from the atoms' shifts. The harvesting figure e₃₁,f²/ε is up to 0.28 GPa, with the normal along (x, y, z) = (0.21, 0.00, 0.98), where the film's relative permittivity is 11.3.", "In size, the largest longitudinal d is 3.8 pC/N, along (x, y, z) = (0.60, 0.69, 0.40). The largest voltage coefficient g of a plate with electrodes on its faces, which is d over the free crystal's permittivity, both along its normal, is 34.8 mV m/N, along (x, y, z) = (0.64, 0.64, 0.42). The largest shear coefficient of any cut is 6.7 pC/N in size, with the field along b, and the shear in a plane that contains the field. The hydrostatic coefficient, which is the polarisation that an equal pressure on all sides gives, is 3.2 pC/N in size.", "The electrons' and the atoms' parts largely cancel, so e and the figures that follow from it are rough.", "The remaining notes are on the crystal's structure and ground state.", "In r²SCAN+rVV10, a gap as narrow as this crystal's is often half the real one, or less."]}, "run_times": {"this_property": ["r²SCAN+rVV10 finite-difference Γ-point phonons with their ground state (7 atoms, 240 k-points): 11 s on one H100 GPU.", "r²SCAN DFPT permittivity and Born charges with their ground state (7 atoms, 240 k-points, further k-points of its own for the field's response): 51 s on 16 vCPUs (AMD EPYC).", "r²SCAN+rVV10 single point with Berry-phase polarisation, 9 runs (7 atoms, 1,008 k-points): 20 to 96 s each on 16 vCPUs, summing to 6.4 min.", "Together these used 1.9 vCPU-hours and 11 s of an H100."]}}